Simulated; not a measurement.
{"formula": "Li4CaN2", "space_group": "I4_1/amd", "property": "spin–orbit splittings at the band edges", "method": {"name": "r²SCAN with spin–orbit coupling", "program": "dft", "known_error": "In our tests on 11 semiconductors with no atom heavier than tellurium, r²SCAN's split-off energies were typically 5% under the measured ones (in Carrier and Wei, arXiv:cond-mat/0403409), while its gaps are usually too narrow, and its spin splittings have had only one test against measurement (Sakano et al., arXiv:1205.3005)."}, "notes": ["The bands, and so the gap, were made self-consistent with spin–orbit coupling, with no atom moved.", "The crystal has an inversion, which with time reversal keeps every level twofold, so no band's spins are split.", "Coordinates of k are in the reciprocal axes of the conventional cell.", "The remaining notes are on the crystal's structure and ground state.", "The gap in r²SCAN is typically 20 to 30% too narrow, by our tests."], "values": {"r²SCAN_gap_without_the_coupling_eV": 1.75, "r²SCAN_gap_with_the_coupling_eV": 1.75, "valence_top_at": "near k = (0.5, 0, 0.42)", "conduction_bottom_at": "Γ", "valence_spin_splitting_meV": 0, "valence_spin_splitting_coefficient_α_eV_Å": 0, "conduction_spin_splitting_meV": 0, "conduction_spin_splitting_coefficient_α_eV_Å": 0}, "structure": {"origin_choice": 2, "cell": {"a": 3.746, "c": 25.431}, "sites": [["Li", "8e", 0, 0.25, 0.3089], ["Li", "8e", 0, 0.25, 0.7713], ["Ca", "4a", 0, 0.75, 0.125], ["N", "8e", 0, 0.25, 0.0605]], "relaxed_in": "r²SCAN", "starting_structure": "a calculated one, made by putting other elements into a structure from the Materials Project or the Crystallography Open Database and relaxing it with the learned potential PET-OMat"}, "ground_state": {"method": "r²SCAN", "program": "dft", "energy_above_hull_meV_per_atom": 0, "magnetic_order": "none"}, "notes_on_the_results": {"notes": ["Without the coupling, neither edge is a threefold level that lies clear of the other bands, so no split-off energy is given."]}, "run_times": {"this_property": ["r²SCAN+SOC single point with band energies (14 atoms, 49 k-points, with a search for the band edges over many further k-points): 12 s on 16 vCPUs (Intel Xeon)."]}}